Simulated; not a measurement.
{"formula": "ScTi2Ir2", "space_group": "Cmcm", "property": "Mössbauer parameters", "of": {"nucleus": "193Ir"}, "method": {"name": "r²SCAN", "program": "dft", "known_error": "These runs use the DFT code's usual PAW data, as the ground state did."}, "notes": ["The hyperfine field rests on the calculated magnetic order, leaves out its orbital and dipolar parts, which can be as large, and isn't given as a value. It has hardly been tested at this nucleus, and may be several times off.", "Spin–orbit coupling is left out, which can move the gradients at and beside Ir. In our tests it moved some heavy elements' by next to nothing, and Bi's in Bi₂Se₃ by over half.", "The gradients are those of the magnetic state, whose order, uneven filling of the orbitals or slight distortion can give a site a gradient or an asymmetry that the structure's symmetry forbids.", "Where the asymmetry is near 1, the signs and Vzz's axis say little.", "The remaining notes are on the crystal's structure and ground state.", "r²SCAN can give a metal moments that are too large, or that the real one lacks, and can choose the wrong order."], "caution": "The crystal's structure or ground state is in some doubt; see the notes after the results.", "structure": {"cell": {"a": 3.223, "b": 22.485, "c": 4.418}, "sites": [["Sc", "4c", 0, 0.1461, 0.25], ["Ti", "4c", 0, 0.7581, 0.25], ["Ti", "4c", 0, 0.9518, 0.25], ["Ir", "4c", 0, 0.3557, 0.25], ["Ir", "4c", 0, 0.5445, 0.25]], "relaxed_in": "r²SCAN", "starting_structure": "a calculated one from the Alexandria database"}, "values": {"sites": {"Ir1": {"isomer_shift_mm_per_s": 1.66, "quadrupole_splitting_mm_per_s": -1.88, "Vzz_1e21_V_per_m2": -10.8, "asymmetry": 0.91, "Vzz_axis": "along b", "contact_hyperfine_field_T": null}, "Ir2": {"isomer_shift_mm_per_s": 1.28, "quadrupole_splitting_mm_per_s": 1.74, "Vzz_1e21_V_per_m2": 10.3, "asymmetry": 0.79, "Vzz_axis": "along a", "contact_hyperfine_field_T": null}}, "mean_isomer_shift_mm_per_s": 1.47}, "ground_state": {"method": "r²SCAN", "program": "dft", "energy_above_hull_meV_per_atom": 95, "magnetic_order": "ferromagnetic", "kind_of_order_is_decided_in_this_method": false}, "notes_on_the_results": {"notes": ["The parameters are for atoms at rest. Velocities are for the γ ray of 73 keV. The splitting has the sign of eQVzz, for the ground level's tabulated quadrupole moment Q of +751 mb (Stone, IAEA, INDC(NDS)-0833, 2021). A site's number counts its element's sites in the structure's order.", "At Ir1 the calculation gives a contact hyperfine field of −27.6 T, counted as positive along the crystal's net spin moment.", "At Ir2 the calculation gives a contact hyperfine field of −9.0 T, counted as positive along the crystal's net spin moment.", "By Löwdin's projections in the DFT code, Ir1's d orbitals hold 8.06 electrons, and dxy + dx²−y² − (dxz + dyz)/2 − dz² is +0.06, with z along the axis of Vzz; Ir2's d orbitals hold 8.03 electrons, and dxy + dx²−y² − (dxz + dyz)/2 − dz² is −0.06, with z along the axis of Vzz. These counts move charge from anions to cations, so they compare only between sites with like neighbours, and to about 0.03 electron. A positive imbalance makes Vzz more positive, but uneven p orbitals, which aren't counted, often outweigh it.", "The isomer shift is against Ir metal, from the density at the nucleus by a straight line that is fitted to the measured shifts of 7 sites. So few sites make the known error itself unsure, and five of them are complex ions, which we calculated in salts of our own choice.", "The remaining notes are on the crystal's structure and ground state.", "The magnetic order is undecided, since the lowest states are too close to rank with confidence."]}, "run_times": {"this_property": ["r²SCAN single point with electric field gradients (10 atoms, 2,500 k-points, spin-polarised): 4.5 min on 16 vCPUs (Intel Xeon).", "r²SCAN single point with electric field gradients on a coarser k-mesh as a check (10 atoms, 1,280 k-points, spin-polarised): 2.3 min on 16 vCPUs (Intel Xeon).", "r²SCAN single point (10 atoms, 800 k-points, spin-polarised): 64 s on 16 vCPUs (Intel Xeon).", "Together these used 2.1 vCPU-hours."]}}